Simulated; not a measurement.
{"formula": "Ca3Co2Ge7", "space_group": "Cmmm", "property": "optical response and colour of a metal", "method": {"name": "r²SCAN", "program": "dft", "known_error": "In our tests on 21 metals, its reflectance near 633 nm missed the measured one by 4 percentage points in the median, but by 19 to 28 in copper, TiN and AuAl₂, and in an earlier test by 38 in VN."}, "notes": ["The spectrum is that of independent particles, without local fields or spin–orbit coupling. The free electrons' damping isn't calculated, but taken as 0.1 eV. The transitions between bands are smeared by 0.1 eV, and their lifetimes, which would smooth peaks and dips, are left out.", "A reflectance is a flat surface's at normal incidence, and the colour is that of its mirror reflection in daylight. They and ε are means over polarisations. The film is free-standing and has that mean ε, and the sunlight is AM1.5G. The sphere is far smaller than the wavelength, and a value for a range is a mean over photon energy. The dip is the lowest clear local minimum from 390 to 750 nm, and its place is only rough.", "The lowest plasmon is taken as the first energy at which ε₁ rises through zero with an ε₂ under 2, or under 5 if that zero is sharp. The strongest peak of energy loss can lie far higher. Over 8 eV ε₁ often grazes zero, so the plasmon can be many eV wide, and another zero could have counted. Its energy hasn't been tested against measurement.", "The remaining notes are on the crystal's structure and ground state.", "r²SCAN puts the magnetic metals Cr, Fe and Co too low in energy beside many of their compounds, so one that has been made can seem unstable, most of all where that element is among its competing phases."], "values": {"unscreened_plasma_energy_of_free_electrons_eV": 3.76, "least_unscreened_plasma_energy_over_polarisations_eV": 2.18, "polarisation_of_plasmon_and_onset": "along c", "lowest_plasmon_eV": 15.94, "interband_onset_eV": null, "reflectance_percent": {"450 nm": 52, "550 nm": 48, "633 nm": 50, "650 nm": 50}, "permittivity_at_633_nm": {"ε1": -0.21, "ε2": 15}, "dip_in_reflectance": {"wavelength_nm": 520, "reflectance_percent": 47}, "interband_ε2": {"0.5 eV": 89, "0.75 eV": 41, "1 eV": 38, "1.25 eV": 31, "1.5 eV": 21, "2 eV": 15, "3 eV": 16, "5 eV": 7.9}, "plasmonic_quality_−ε1/ε2_at_633_nm": 0.01, "colour_CIELAB": {"L*": 75, "a*": 3, "b*": -3, "C*": 4}, "sunlight_absorbed_by_an_opaque_piece_percent": 41, "daylight_through_a_10_nm_film_percent": 28, "width_of_hyperbolic_range_eV": 0.0, "absorption_of_a_small_sphere_in_water_um2_per_um3": {"400 to 700 nm": 15, "700 to 1350 nm": 6.3}, "mean_interband_ε2_from_800_to_2500_nm": 39}, "structure": {"cell": {"a": 4.162, "b": 25.061, "c": 4.289}, "sites": [["Ca", "2a", 0, 0, 0], ["Ca", "4j", 0, 0.3165, 0.5], ["Co", "4i", 0, 0.1276, 0], ["Ge", "2c", 0.5, 0, 0.5], ["Ge", "4i", 0, 0.2193, 0], ["Ge", "4i", 0, 0.4118, 0], ["Ge", "4j", 0, 0.0882, 0.5]], "relaxed_in": "r²SCAN", "starting_structure": "a calculated one from the Alexandria database"}, "ground_state": {"method": "r²SCAN", "program": "dft", "energy_above_hull_meV_per_atom": 79, "magnetic_order": "none"}, "notes_on_the_results": {"notes": ["The free electrons' plasma energy is 3.76 eV (4.2 along a, 2.2 along b and 4.4 along c). The plasmon is given for light polarised along c, where the crystal conducts best. That polarisation's ε₁ first rises through zero at 1.66 eV, but with an ε₂ of 14 that is too damped to count as a plasmon. The lowest zero that is sharp, or has little loss, is the plasmon at 15.94 eV.", "For light polarised along c, the ε₂ of the transitions between bands is already over 1 at 0.3 eV, the lowest energy that is looked at, so no onset is given. A clear window, in which it stays under 1 just above the plasmon, is looked for only where the plasmon lies under 5 eV.", "At 633 nm, by axis, ε is 3.5 + 13i along a, −7.0 + 18i along b and 3.0 + 15i along c. Depending on the polarisation, it reflects 43% along a, 61% along b and 46% along c, a contrast of 18 points.", "The absorption of a small sphere of it in water has no strong, clear peak between 0.5 and 5 eV, but rises to 67 μm² per μm³ by 5 eV. The sphere's plasmon needs ε₁ near −3.5 and a small ε₂.", "From 1.67 eV to 3.17 eV, ε₁ is negative for one polarisation and positive for another, and that is the widest of several such stretches. But to count as hyperbolic it has to be larger in size than ε₂ in both, and no such range is 0.05 eV wide. Within that stretch it comes nearest at 2.62 eV, where ε is 8.4 + 22i along a, −5.9 + 16i along b and 3.9 + 14i along c."]}, "run_times": {"this_property": ["r²SCAN single point with independent-particle optics (12 atoms, 384 k-points, 192-point k-mesh for the optics, 175 bands, k·p interpolation between the k-points): 2.7 min on 4 vCPUs (AMD EPYC)."]}}